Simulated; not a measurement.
{"formula": "SrPt2AlSi", "space_group": "I-4m2", "property": "orbital make-up of the electronic states", "method": {"name": "r²SCAN, with Löwdin's projections of the states", "program": "our DFT code", "known_error": "In our tests on 61 crystals, our DFT code and VASP agreed within 0.05 eV on a centre and 1 point on a share nine times in ten, but another choice of orbitals often changes a share by 10 to 60% of itself, and typically moves a centre by 0.1 eV, or by 0.3 for an early metal's d and 0.7 for a metal's p."}, "notes": ["Our DFT code projects the states on free atoms' orbitals, made orthogonal by Löwdin's method, and our own script averages over energy, so counts and shares are approximate.", "A shell's centre is the mean energy of the middle 80% of its filled states, over all its element's atoms, and its marks are the means around their 10% and 90% points. Its count includes its share of the bonds, so a formally empty shell has one too.", "Energies are from the Fermi level, and states are counted down to −12 eV, or −17 for Al 3p and Si 3p. A shell may have gaps between its marks, so its centre is a mean and needn't be a level. Weight in a distant band can pull a mark far out, and the centre too.", "Densities of states are of both spins, and are converged to about 5%, except beside narrow peaks and in dips. Those at the Fermi level are averaged over about 0.1 eV, so beside a steep edge they take in its tail.", "The rest of the states lies in shells that aren't named, such as most elements' outer s, or in no orbital, as between the atoms. Most metals' empty p shells aren't projected on, so their neighbours' counts and shares take in part of that weight.", "The empty d shell of Sr is projected on for the shares, and not for the counts.", "The d shell of Sr is wide enough to take in part of the neighbours' states, so its weight at the Fermi level can be too high.", "These states are calculated without spin–orbit coupling, which would split Pt 5d."], "structure": {"cell": {"a": 4.234, "c": 10.773}, "sites": [["Sr", "2a", 0, 0, 0], ["Pt", "4e", 0, 0, 0.3684], ["Al", "2c", 0, 0.5, 0.25], ["Si", "2d", 0, 0.5, 0.75]], "relaxed_in": "r²SCAN", "starting_structure": "a calculated one from the Alexandria database"}, "values": {"filled_shells": {"Pt 5d": {"electrons_per_atom": 9.1, "centre_eV": -3.93, "lower_mark_eV": -5.5, "upper_mark_eV": -2.2}, "Al 3p": {"electrons_per_atom": 2.2, "centre_eV": -3.87, "lower_mark_eV": -8.6, "upper_mark_eV": -0.4}, "Si 3p": {"electrons_per_atom": 2.9, "centre_eV": -4.03, "lower_mark_eV": -7.0, "upper_mark_eV": -0.5}}, "states_at_the_fermi_level_per_eV_per_atom": 0.45, "mean_states_per_eV_per_atom_in_ranges_from_the_fermi_level": {"−1.5 to 0 eV": 0.45, "−0.3 to 0 eV": 0.47, "0 to 0.3 eV": 0.44, "0 to 1.5 eV": 0.38}, "shares_at_the_fermi_level_percent": {"Pt 5d": 23, "Si 3p": 22, "Sr 4d": 19, "Al 3p": 18, "the rest": 18}, "states_at_the_fermi_level_per_eV_per_atom_of_its_element": {"Sr 4d": 0.42, "Pt 5d": 0.26, "Al 3p": 0.4, "Si 3p": 0.49}}, "ground_state": {"method": "r²SCAN", "program": "our DFT code", "energy_above_hull_meV_per_atom": 111, "magnetic_order": "none"}, "notes_on_the_results": {"notes": ["Within 1.5 eV of the Fermi level the density of states, per eV and atom and averaged over about 0.1 eV, is highest (0.49) at −0.50 eV. Within 1.5 eV of the Fermi level it is lowest (0.29) at the upper end of that range."]}, "run_times": {"this_property": ["Our DFT code, r²SCAN single point with density of states, 2 runs (5 atoms, 9×9×9 k-mesh, 17×17×17 k-mesh for the density of states): 83 to 93 s each on 4 vCPUs (Intel Xeon).", "Of these, the runs added for the analysis of the shells (methods run: r²SCAN) used 6.2 vCPU-minutes.", "Of these, the runs added for the analysis of the Fermi level (methods run: r²SCAN) used 5.5 vCPU-minutes.", "A calculation may also rest on runs that weren't added for it."]}}